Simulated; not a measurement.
{"formula": "ZrTa2Te6", "space_group": "C2/m", "property": "orbital make-up of the electronic states", "method": {"name": "r²SCAN+rVV10, with Löwdin's projections of the states", "program": "our DFT code", "known_error": "In our tests on 61 crystals, our DFT code and VASP agreed within 0.05 eV on a centre and 1 point on a share nine times in ten, but another choice of orbitals often changes a share by 10 to 60% of itself, and typically moves a centre by 0.1 eV, or by 0.3 for an early metal's d and 0.7 for a metal's p."}, "notes": ["Our DFT code projects the states on free atoms' orbitals, made orthogonal by Löwdin's method, and our own script averages over energy, so counts and shares are approximate.", "A shell's centre is the mean energy of the middle 80% of its filled states, over all its element's atoms, and its marks are the means around their 10% and 90% points. Its count includes its share of the bonds, so a formally empty shell has one too.", "Energies are from the Fermi level, and states are counted down to −17 eV. A shell may have gaps between its marks, so its centre is a mean and needn't be a level. Weight in a distant band can pull a mark far out, and the centre too.", "Densities of states are of both spins, and are converged to about 5%, except beside narrow peaks and in dips. Those at the Fermi level are averaged over about 0.1 eV, so beside a steep edge they take in its tail.", "The rest of the states lies in shells that aren't named, such as most elements' outer s, or in no orbital, as between the atoms. Most metals' empty p shells aren't projected on, so their neighbours' counts and shares take in part of that weight.", "These states are calculated without spin–orbit coupling, which would split Ta 5d and Te 5p."], "structure": {"cell": {"a": 15.192, "b": 3.78, "c": 9.489, "beta": 110.56}, "sites": [["Zr", "2a", 0, 0, 0], ["Ta", "4i", 0.3288, 0, 0.6585], ["Te", "4i", 0.0293, 0, 0.3165], ["Te", "4i", 0.3101, 0, 0.3567], ["Te", "4i", 0.3524, 0, 0.9688]], "relaxed_in": "r²SCAN+rVV10", "starting_structure": "a calculated one from the Alexandria database"}, "values": {"filled_shells": {"Zr 4d": {"electrons_per_atom": 3.0, "centre_eV": -2.86, "lower_mark_eV": null, "upper_mark_eV": -0.7}, "Ta 5d": {"electrons_per_atom": 4.0, "centre_eV": -2.87, "lower_mark_eV": null, "upper_mark_eV": -0.4}, "Te 5s": {"electrons_per_atom": 1.8, "centre_eV": -11.56, "lower_mark_eV": -12.4, "upper_mark_eV": -7.9}, "Te 5p": {"electrons_per_atom": 4.2, "centre_eV": -3.2, "lower_mark_eV": -5.1, "upper_mark_eV": -1.3}}, "states_at_the_fermi_level_per_eV_per_atom": 0.61, "mean_states_per_eV_per_atom_in_ranges_from_the_fermi_level": {"−1.5 to 0 eV": 0.41, "−0.3 to 0 eV": 0.48, "0 to 0.3 eV": 0.62, "0 to 1.5 eV": 0.54}, "shares_at_the_fermi_level_percent": {"Ta 5d": 56, "Te 5p": 27, "Zr 4d": 12, "Te 5s": 1, "the rest": 3}, "states_at_the_fermi_level_per_eV_per_atom_of_its_element": {"Zr 4d": 0.68, "Ta 5d": 1.52, "Te 5s": 0.011, "Te 5p": 0.25}}, "ground_state": {"method": "r²SCAN+rVV10", "program": "our DFT code", "energy_above_hull_meV_per_atom": 42, "magnetic_order": "none"}, "notes_on_the_results": {"notes": ["Part of Zr 4d lies far down, among the s bands, which pull its lower mark down to −7.8 eV, so that isn't given as a value.", "Part of Ta 5d lies far down, among the s bands, which pull its lower mark down to −7.4 eV, so that isn't given as a value.", "Within 1.5 eV of the Fermi level the density of states, per eV and atom and averaged over about 0.1 eV, is highest (0.86) at the upper end of that range. Within 1.5 eV of the Fermi level it is lowest (0.24) at +0.60 eV."]}, "run_times": {"this_property": ["Our DFT code, r²SCAN+rVV10 single point with density of states (9 atoms, 400 k-points, 2,592-point k-mesh for the density of states): 83 s on 16 vCPUs (AMD EPYC)."]}}